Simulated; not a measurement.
{"formula": "CaFe3N3", "space_group": "P2_1/m", "property": "relaxed structure and formation energy", "method": {"name": "r²SCAN", "program": "dft", "known_error": "On compounds other than oxides and halides in our tests, it missed measured formation enthalpies by 0.06 eV per atom and volumes by 1.6% on average. Its competing phases and elements may have used any of our builds. Put on one zero, their energies agreed within 0.13 meV per atom in nine of ten, but about one magnetic run in fifty ended in another state."}, "notes": ["The hull is built from a list of measured and predicted phases of these elements, in the same method. Most of those were relaxed by a learned potential and then loosely by DFT, which in a few left the potential's cell as it was.", "In our tests the cohesive energies of 22 transition metals missed by 0.4 eV per atom on average, and a compound carries its elements' errors in proportion.", "A label such as Fe1 counts that element's sites, in the structure's order.", "The formation energy is relative to fcc Ca, ferromagnetic bcc Fe and N₂ molecules.", "Our list of phases has no other structure of this formula, so none was compared.", "Its gap is called direct or indirect in the zone of the magnetic cell, which is twice as large as the crystal's primitive cell and folds its bands.", "r²SCAN can choose the wrong magnetic order, or give one to a crystal that really has none."], "caution": "Some of these results are doubtful; see the notes after them.", "values": {"formation_energy_eV_per_atom": -0.466, "energy_above_hull_meV_per_atom": 0, "cohesive_energy_eV_per_atom": 4.82, "band_gap_eV": 0.3, "gap_is_direct": false, "least_direct_gap_eV": 0.39, "density_g_per_cm3": 5.08, "volume_Å3_per_atom": 11.67, "magnetic_order": "antiferromagnetic", "kind_of_order_is_decided_in_this_method": true, "net_moment_μB_per_formula_unit": 0.0, "dimensions_of_bonding": 3, "is_polar": false, "nearest_neighbours_Å": {"Fe–N": 1.88, "Ca–N": 2.48}, "neighbours": {"Ca": "7 N at 2.48 to 2.61 Å, 7 Fe at 3.03 to 3.22 Å and 2 Ca at 3.06 Å", "Fe1": "4 N (1 at 1.95, 2 at 1.97 and 1 at 2.03 Å), 8 Fe at 2.60 to 3.06 Å and 3 Ca (2 at 3.15 and 1 at 3.22 Å)", "Fe2": "3 N (2 at 1.88 and 1 at 1.91 Å), 5 Fe (1 at 2.58, 2 at 2.60 and 2 at 2.89 Å) and 1 Ca at 3.03 Å", "Fe3": "3 N at 1.92 Å, 7 Fe at 2.58 to 3.06 Å and 3 Ca (2 at 3.17 and 1 at 3.18 Å)", "N1": "3 Fe (2 at 1.92 and 1 at 1.95 Å) and 3 Ca (2 at 2.54 and 1 at 2.61 Å)", "N2": "3 Fe (2 at 1.88 and 1 at 1.92 Å) and 2 Ca at 2.48 Å", "N3": "4 Fe (1 at 1.91, 2 at 1.97 and 1 at 2.03 Å) and 2 Ca at 2.52 Å"}, "lowest_mixture_of_other_formulas": [{"formula": "Ca3Fe3N5", "space_group": "P-1", "share_of_atoms": 0.524, "formation_energy_eV_per_atom": -0.728, "structure_is_from": "the Materials Project"}, {"formula": "FeN", "space_group": "F-43m", "share_of_atoms": 0.354, "formation_energy_eV_per_atom": -0.15, "structure_is_from": "the Materials Project"}, {"formula": "Fe8N", "space_group": "I4/mmm", "share_of_atoms": 0.122, "formation_energy_eV_per_atom": -0.06, "structure_is_from": "the Materials Project"}], "energy_above_that_mixture_meV_per_atom": -25}, "structure": {"cell": {"a": 7.7, "b": 3.057, "c": 7.762, "beta": 116.61}, "sites": [["Ca", "2e", 0.1634, 0.25, 0.244], ["Fe", "2e", 0.1276, 0.25, 0.6421], ["Fe", "2e", 0.575, 0.25, 0.2892], ["Fe", "2e", 0.7012, 0.25, 0.0325], ["N", "2e", 0.1307, 0.25, 0.8948], ["N", "2e", 0.5824, 0.25, 0.7557], ["N", "2e", 0.8326, 0.25, 0.4967]], "relaxed_in": "r²SCAN", "before_relaxation": {"source": "a guess, made by putting other elements into another crystal's structure, and relaxing or resizing it with learned potentials", "space_group": "P2_1/m", "cell": {"a": 7.735, "b": 3.035, "c": 7.773, "beta": 119.4}, "sites": [["Ca", "2e", 0.1669, 0.25, 0.2483], ["Fe", "2e", 0.1179, 0.25, 0.6462], ["Fe", "2e", 0.5749, 0.25, 0.2848], ["Fe", "2e", 0.6831, 0.25, 0.0235], ["N", "2e", 0.1361, 0.25, 0.9004], ["N", "2e", 0.5764, 0.25, 0.7399], ["N", "2e", 0.8305, 0.25, 0.4923]]}}, "notes_on_the_results": {"notes": ["DFT reaches this structure both by itself and after a learned potential has taken the relaxation's first steps. No distortion of lower symmetry was looked for, except any that an order of spins or orbitals brings, so the crystal may be unstable against one.", "Through its 7 N, Ca shares faces with 2 Ca, edges with 2 Ca and 7 Fe, and corners with 9 Fe. Through its 4 N, Fe1 shares edges with 3 Ca and 2 Fe, and corners with 3 Ca and 7 Fe (Fe–N–Fe 84 to 161°). Through its 3 N, Fe2 shares an edge with 1 Ca, and corners with 4 Ca and 7 Fe (Fe–N–Fe 84 to 161°). Through its 3 N, Fe3 shares edges with 3 Ca, and corners with 2 Ca and 6 Fe (Fe–N–Fe 90 to 106°).", "In its magnetic order, a distortion strains the crystal by up to 0.5% and shifts atoms by up to 0.04 Å, which is averaged out in the structure that is given. Before that averaging, Fe3 has 3 N (1 at 1.86, 1 at 1.92 and 1 at 1.97 Å); Fe2 has 3 N (1 at 1.85, 1 at 1.91 and 1 at 1.92 Å).", "Calculated moments can open a gap as narrow as this crystal's in one that is really a metal, as r²SCAN's do in TaSe₂, though a real gap may also be wider."]}, "run_times": {"relaxation_and_ground_state": ["The learned potential PET-OMat, first guess at the structure, which DFT may not use (14 atoms): 9 s on 4 vCPUs (AMD EPYC).", "r²SCAN single point (14 atoms, 72 k-points, spin-polarised): 6.0 min on 4 vCPUs (AMD EPYC).", "r²SCAN relaxation, 20 runs: from 16 s (14 atoms, 96 k-points, spin-polarised, 6 steps) to 1.7 min (28 atoms, 135 k-points, spin-polarised, 12 steps) on 16 vCPUs (AMD EPYC), summing to 17 min.", "r²SCAN single point, 4 runs (14 atoms): from 15 s (270 k-points, light settings) to 22 s (72 k-points, spin-polarised) on 4 vCPUs (AMD EPYC), summing to 67 s.", "r²SCAN single point, 145 runs: from 7 s (14 atoms, 270 k-points, light settings) to 41 s (28 atoms, 150 k-points, spin-polarised, light settings) on 16 vCPUs (AMD EPYC), summing to 47 min.", "r²SCAN single point with band energies, 3 runs (28 atoms, 144 k-points, spin-polarised): from 46 s (bands at 30 k-points) to 1.7 min (bands at 278 k-points) on 16 vCPUs (AMD EPYC), summing to 3.4 min.", "Together these used 18 vCPU-hours."]}}